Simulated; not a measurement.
{"formula": "CaC2", "space_group": "Immm", "property": "Bader charges", "method": {"name": "r²SCAN, with Bader's analysis of the density", "program": "our DFT code", "known_error": "In our tests on over 100 crystals, our DFT code's and VASP's mean charges of an element differed by 0.01 e in the median, and by about 0.3 e at most, in perchlorates, where our DFT code's match a calculation with all the electrons."}, "notes": ["A Bader charge is not an oxidation state: in a salt it's usually smaller, and in an alloy it also counts how the atoms share the space.", "Our own script averages the atoms' charges, and gives any maximum of the density on a bond between two like atoms of a non-metal or metalloid to those atoms.", "The remaining notes are on the crystal's structure and ground state.", "The gap in r²SCAN is typically 20 to 30% too narrow, by our tests."], "values": {"mean_charges_e": {"Ca": 1.57, "C": -0.79}, "mean_basin_volumes_Å3": {"Ca": 13.0, "C": 18.0}}, "structure": {"cell": {"a": 3.779, "b": 4.87, "c": 5.33}, "sites": [["Ca", "2a", 0, 0, 0], ["C", "4h", 0, 0.1282, 0.5]], "relaxed_in": "r²SCAN", "starting_structure": "a calculated one from the Materials Project"}, "ground_state": {"method": "r²SCAN", "program": "our DFT code", "energy_above_hull_meV_per_atom": 97, "magnetic_order": "none"}, "notes_on_the_results": {"notes": ["The remaining notes are on the crystal's structure and ground state.", "Another structure of this formula, one from the Materials Project in space group C2/c, lies 7 meV per atom below the crystal."]}, "run_times": {"this_property": ["Our DFT code, r²SCAN single point with Bader charges (3 atoms, 768 k-points): 4 s on 4 vCPUs (AMD EPYC)."]}}